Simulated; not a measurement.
{"formula": "ZnIn2VO6", "space_group": "P1", "property": "band gap", "method": {"name": "HSE06, without phonons or spin–orbit coupling", "program": "dft", "known_error": "In our tests on seven magnetic oxides of Ti or V, HSE06's gap was 0.9 to 2.2 eV wider than the measured one."}, "notes": ["The least direct gap is taken within one spin.", "HSE06's band edges were sought on its k-mesh, at points where the ground state's bands lie at or near their edges, and where its own levels pointed to a narrower gap. So a place that symmetry doesn't fix is usually taken from those bands, and is only rough.", "Excitations within a partly filled d shell can absorb light far below this gap.", "HSE06 with spin–orbit coupling isn't set up here for magnets.", "Spin–orbit coupling, which is left out, may change this gap.", "Coordinates of k are in the reciprocal axes of the conventional cell.", "The remaining notes are on the crystal's structure and ground state.", "r²SCAN+U can choose the wrong magnetic order, or give one to a crystal that really has none.", "A U can give moments to a compound with one d electron that really has none, as it does the metal SrVO₃, and VO₂, whose ions really pair."], "values": {"band_gap_eV": 2.82, "gap_type": "indirect", "valence_top_at": "near k = (−0.3, 0.48, 0.29)", "conduction_bottom_at": "zone-boundary point k = (0.5, −0.5, 0)", "least_direct_gap_eV": 2.92, "least_direct_gap_at": "near k = (0.52, −0.45, 0.11)", "band_gap_with_spin_orbit_eV": null, "sizes_of_the_largest_moments_within_atomic_spheres_μB": {"V": 0.76}}, "structure": {"cell": {"a": 5.214, "b": 5.319, "c": 5.572, "alpha": 117.06, "beta": 91.66, "gamma": 118.38}, "sites": [["Zn", "1a", 0, 0, 0], ["In", "1a", 0.2211, 0.4751, 0.6859], ["In", "1a", 0.7086, 0.4615, 0.1906], ["V", "1a", 0.51, 0.0433, 0.5572], ["O", "1a", 0.1424, 0.6129, 0.3916], ["O", "1a", 0.3074, 0.2309, 0.8511], ["O", "1a", 0.3768, 0.2051, 0.3535], ["O", "1a", 0.6232, 0.9632, 0.8582], ["O", "1a", 0.7528, 0.9523, 0.3745], ["O", "1a", 0.8749, 0.5299, 0.8453]], "relaxed_in": "r²SCAN+U (U = 1 eV on V)", "starting_structure": "a calculated one from the Alexandria database"}, "ground_state": {"method": "r²SCAN+U", "program": "dft", "energy_above_hull_meV_per_atom": 57, "band_gap_eV": 1.25, "magnetic_order": "ferromagnetic"}, "notes_on_the_results": {"notes": ["Both edges belong to the majority spin."]}, "run_times": {"this_property": ["HSE06 single point with band energies (10 atoms, 4×4×4 k-mesh, bands at 3 k-points, spin-polarised): 36 s on 16 vCPUs (AMD EPYC)."]}}